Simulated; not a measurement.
{"formula": "Zr3SnN2", "space_group": "P6_3/mmc", "property": "Bader charges", "method": {"name": "r²SCAN, with Bader's analysis of the density", "program": "our DFT code", "known_error": "In our tests on over 100 crystals, our DFT code's and VASP's mean charges of an element differed by 0.01 e in the median, and by about 0.3 e at most, in perchlorates, where our DFT code's match a calculation with all the electrons."}, "notes": ["Sites are numbered by element in the order of the structure's list, and are given only where an element's atoms differ by 0.05 e or more.", "A Bader charge is not an oxidation state: in a salt it's usually smaller, and in an alloy it also counts how the atoms share the space.", "Our own script averages the atoms' charges, and gives any maximum of the density on a bond between two like atoms of a non-metal or metalloid to those atoms.", "Electrons between the atoms, as in an electride, count as an atom's unless the density has a maximum there.", "The values leave out spin–orbit coupling."], "values": {"mean_charges_e": {"Zr": 1.62, "Sn": -0.96, "N": -1.94}, "charges_of_unlike_sites_e": {"Zr1": 2.06, "Zr2": 1.39}, "mean_basin_volumes_Å3": {"Zr": 13.7, "Sn": 26.5, "N": 12.5}}, "structure": {"cell": {"a": 3.245, "c": 20.311}, "sites": [["Zr", "2a", 0, 0, 0], ["Zr", "4f", "1/3", "2/3", 0.1304], ["Sn", "2b", 0, 0, 0.25], ["N", "4f", "1/3", "2/3", 0.5636]], "relaxed_in": "r²SCAN", "starting_structure": "a calculated one from the Open Quantum Materials Database"}, "ground_state": {"method": "r²SCAN", "program": "our DFT code", "energy_above_hull_meV_per_atom": 42, "magnetic_order": "none"}, "run_times": {"this_property": ["Our DFT code, r²SCAN single point with Bader charges (12 atoms, 675 k-points): 24 s on 4 vCPUs (AMD EPYC)."]}}